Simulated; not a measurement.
{"what": "Modifying a surface, as before an etch: O replaced by 2 Br, on bare α-Al₂O₃(0001)", "coverage": "4 exchanges in the cell, which is 2.9 per nm², or 4/7 for each (1×1) cell of the unreconstructed face", "series": "The coverage changes, through 1, 4 and 7 in the cell.", "method": "Plane-wave PAW DFT in our DFT code, with a smooth cutoff centred on 570 eV, a Γ-centred 2×2 mesh, a dipole correction, and Gaussian smearing of 0.02 eV, extrapolated to zero. Slabs and gases were relaxed in r²SCAN+rVV10. RPBE, rev-vdW-DF2 and HSE06 are single points on the r²SCAN+rVV10 structures and lattice, and of those only rev-vdW-DF2 has dispersion. The cell keeps the untreated lattice, so a modified layer can be strained. Energies have no zero-point, thermal or spin–orbit terms, and none is a barrier. Each slab's energy had a search for lower electronic states, spin-polarised ones included (a lighter one in HSE06). Each gas is the lowest of a few shapes, in each functional's own lowest spin, which needn't be the measured ground state.", "starting_surface": "Al₅₆O₈₄, over 137.0 Å². The slab was cut from the bulk crystal, with 4 Al–O₃–Al layers, of which the lowest is held. Its back is bare and relaxed.", "search": "Basin hopping with short anneals, on the learned potentials PET-MAD-XS and PET-MAD-S (1.6), which have no spin, tried 7,659 structures, with the added atoms on the surface, in its bonds and beneath it. From the lowest, 200 more were tried on another learned potential. The lowest structures at a neighbouring coverage (after a further search) and with other added elements were also tried here, first on a learned potential. The structure shown was missed by this coverage's own search, and found by a further search from a neighbouring coverage's lowest. The surface's own atoms could move, but none was added or lost beyond the exchange, which fixes only the net composition. A structure didn't count if a molecule had come off, if two like added atoms had bonded, if one lay among the held atoms, or if it stood over 6 Å above the starting top. DFT calculated 21 of them and relaxed 10, with PET-MAD-S choosing the optimiser's steps. The lowest in this cell needn't be the real surface's form, nor one that it can reach.", "known_errors": "This surface's values haven't been checked against measurements. On elemental metals, r²SCAN+rVV10 overbound 14 measured adatoms by a mean 12% of their bonds (0.41 eV), and RPBE erred by 5%. Against nine measured enthalpies of reactions among main-group gases, the bare electronic energies were off by a mean 2% (0.16 eV) in r²SCAN+rVV10, 8% in RPBE, 5% in rev-vdW-DF2 and 2% in HSE06. Against four of tungsten's fluorides, which also lack spin–orbit coupling, r²SCAN+rVV10 overbound by a mean 7% (0.9 eV). Removal energies haven't been checked against measurements, and aren't etch rates. They can jump by several eV between coverages, with how well the hole heals. Of about 1,600 whose remaining atoms another calculation also reached, a fifth were over 10% lower with the rest in its lowest known form. RPBE's removal energies can be far below the others'. In one test each on Si, TiN and HfO₂, relaxing the slabs in RPBE at its own volume raised them by 1, 5 and 19% (up to 0.65 eV), which closed under a fifth of that difference. A second search, twice as hard and from another seed, ended over 0.05 eV a cell above or below the first in 3 of 78 plain overlayers, and in 33 of 76 rebuilt layers. Those 33 differed by a median 3% of the mean reaction energy (0.04 eV), and four by over 10%. On the same structures and one k-point, VASP differed from our DFT code by a mean 0.7% in both 173 reaction energies (0.01 eV) and 100 removal energies (0.03 eV). Lower structures can still have been missed. A rebuilt layer's shift of levels depends on the structure that its search ended in, which all the methods share. In 76 such layers a second search moved it by a mean 22% (0.24 eV) in r²SCAN+rVV10, and by up to 2 eV, with a change of sign. It moved 78 plain overlayers' shifts by a mean 4%, and seven of those by 0.05 to 0.5 eV.", "lowest_structure_in_r²SCAN+rVV10": "Back bonds broken in the cell, besides those of the atoms that were exchanged: 5. Added atoms that lie beneath a neighbour: 0. Atoms other than H, N, O, S and halogens that lie over 1.2 Å from the starting places that they best match: 5 Al (up to 3.6 Å; 1 lifted by over 1.5 Å, and at most 2.1). New bonds among the surface's own atoms: 8 Al–O.", "reaction_energies_eV (negative is downhill)": [{"reaction": "O(surface) + 2 HBr(g) → 2 Br(surface) + H₂O(g)", "mean_from_the_starting_surface": {"r²SCAN+rVV10": -1.66, "RPBE": -1.6, "rev-vdW-DF2": -1.6, "HSE06": -1.55}, "methods_on_its_sign": "they agree", "mean_from_1_to_4_in_the_cell": {"r²SCAN+rVV10": -1.66, "RPBE": -1.48, "rev-vdW-DF2": -1.58, "HSE06": -1.52}}, {"reaction": "O(surface) + Br₂(g) → 2 Br(surface) + 1/2 O₂(g)", "mean_from_the_starting_surface": {"r²SCAN+rVV10": -0.23, "RPBE": -0.19, "rev-vdW-DF2": -0.07, "HSE06": -0.02}, "methods_on_its_sign": "too near zero to tell"}], "taking_off_an_atom": {"about": "The energy to take one atom of the surface into the gas, alone or with ligands from within 5 Å. PET-MAD-S ranked up to 12 unlike atoms that have enough within that reach, mostly with only their own and the nearest others, and DFT relaxed what the easiest of those left behind. That had no further search, so each value is an upper bound on its reaction's energy in this cell. A lone atom was taken from a modified site. Bonds and moves are net changes, since a like atom can drop into the hole. Only these products were tried.", "from_this_surface": [{"leaves_as": "AlBr₃(g)", "its_unpaired_electrons_in_r²SCAN+rVV10": 0, "energy_eV": {"r²SCAN+rVV10": 5.46, "RPBE": 3.6, "rev-vdW-DF2": 5.08, "HSE06": 4.43}, "methods_on_the_sign": "they agree", "bonds_cut": {"Al–O": 2, "Al–Br": 2}, "its_ligands": "It had 2 of its 3 ligands, and took 1 from other atoms.", "atoms_tried": 10, "largest_move_of_the_rest_Å": 0.42}]}, "the_modified_layer": {"about": "All in r²SCAN+rVV10, as means over each group. For the surface's own atoms, two numbers are the values before and after the modification. Bonds are judged by distance. A back bond joins two of the starting surface's atoms, other than H and terminal groups, and counts as broken once it's 25% longer or another atom has gone into it. ICOHP (more negative for a stronger covalent bond, and not a bond energy) and the bond order ICOBI come from our DFT code's own, still provisional projection, and compare only between bonds of the same elements. Bader's charges are left out where their basins are in doubt. Löwdin's depend on the projection, and show only trends.", "added_atoms": [{"atoms": "5 Br, bonded to 1 Al", "height_over_those_Å": 2.2, "Bader_charge_e": -0.8, "Löwdin_charge_e": -0.21, "Br–Al": {"length_Å": 2.241, "ICOHP_eV": -7.44, "ICOBI": 1.0}}, {"atoms": "3 Br, bonded to 2 Al", "height_over_those_Å": 1.46, "Bader_charge_e": -0.8, "Löwdin_charge_e": -0.08, "Br–Al": {"length_Å": 2.468, "range_Å": [2.36, 2.58], "ICOHP_eV": -4.42, "ICOBI": 0.58}}], "lowest_and_highest_added_atom_over_the_starting_top_Å": [0.56, 3.26], "mean_distance_to_the_nearest_like_added_atom_Å": {"Br": 3.81}, "the_surface's_atoms": [{"atoms": "7 Al, bonded to 1 Br of the added atoms", "rise_Å": 0.51, "Bader_charge_e": [2.56, 2.54], "change_of_Löwdin_charge_e": -0.22, "back_bonds_an_atom": {"before": 3.4, "kept": 3.0, "lost_in_the_exchange": 0.4, "new": {"O": 0.3}}, "kept_back_bonds": {"to": "O", "length_Å": [1.736, 1.8], "ICOHP_eV": [-6.41, -5.58], "ICOBI": [0.625, 0.524]}}, {"atoms": "1 Al, bonded to 2 Br of the added atoms", "rise_Å": 1.07, "Bader_charge_e": [2.55, 2.49], "change_of_Löwdin_charge_e": -0.42, "back_bonds_an_atom": {"before": 3.0, "kept": 1.0, "lost_in_the_exchange": 2.0, "new": {"O": 1.0}}, "kept_back_bonds": {"to": "O", "length_Å": [1.687, 1.712], "ICOHP_eV": [-6.93, -6.22], "ICOBI": [0.701, 0.621]}}, {"atoms": "1 lifted Al, bonded to 2 Br of the added atoms", "rise_Å": 2.07, "Bader_charge_e": [2.6, 2.52], "change_of_Löwdin_charge_e": -0.14, "back_bonds_an_atom": {"before": 6.0, "kept": 1.0, "broken": 3.0, "lost_in_the_exchange": 2.0, "new": {"O": 2.0}}, "kept_back_bonds": {"to": "O", "length_Å": [1.798, 1.798], "ICOHP_eV": [-5.74, -5.17], "ICOBI": [0.461, 0.473]}}], "broken_back_bonds_in_the_cell": 5}, "levels_eV": {"about": "The edges are the highest filled and lowest empty levels on the mesh, from the vacuum over the top face. The whole slab's are often states of its untreated back, so the upper half's take only levels with a third or more of their weight above about the starting slab's middle, and can jump by 1 eV or more as a level crosses that share. They are a thin slab's, which may be surface states, and aren't the bulk's ionisation energy or electron affinity.", "edges": {"r²SCAN+rVV10": {"before": {"whole_slab": [-6.65, -1.29], "upper_half": [-6.65, -1.29]}, "after": {"whole_slab": [-7.13, -3.64], "upper_half": [-7.13, -2.75]}}, "HSE06": {"before": {"whole_slab": [-7.37, -1.19], "upper_half": [-7.37, -1.19]}, "after": {"whole_slab": [-7.65, -3.61], "upper_half": [-7.65, -2.56]}}}, "rise_of_the_vacuum_level_over_the_held_atoms'_potential": {"r²SCAN+rVV10": 2.44, "RPBE": 2.36, "rev-vdW-DF2": 2.24, "HSE06": 2.49}}, "other_structures": {"others_that_r²SCAN+rVV10_relaxed_to_within_0.01_to_0.2_eV_a_cell": 1, "some_with_other_sites_or_bonds (which needn't be the next lowest)": [{"r²SCAN+rVV10_energy_above_this_one_eV_a_cell": 0.06, "added_atoms": "4 Br bonded to 1 Al; 4 Br bonded to 2 Al. Broken bonds of the surface's own: 5. New ones: 9."}, {"r²SCAN+rVV10_energy_above_this_one_eV_a_cell": 0.38, "added_atoms": "7 Br bonded to 1 Al; 1 Br bonded to 2 Al. Broken bonds of the surface's own: 1. New ones: 4."}, {"r²SCAN+rVV10_energy_above_this_one_eV_a_cell": 0.48, "added_atoms": "4 Br bonded to 1 Al; 3 Br bonded to 2 Al; 1 Br bonded to 3 Al. Broken bonds of the surface's own: 0. New ones: 3."}]}, "structure": {"about": "Relaxed in r²SCAN+rVV10, in Cartesian Å, and without its 63 deepest atoms.", "cell": [[12.576, 0.0, 0.0], [-6.288, 10.891, 0.0], [0.0, 0.0, 26.0]], "added": ["Br 9.84 2.69 12.03", "Br 3.87 5.81 11.75", "Br 5.78 0.22 11.72", "Br 0.00 7.16 11.58", "Br 1.04 2.70 11.53", "Br 3.66 9.61 11.46", "Br 7.18 8.63 11.39", "Br 7.32 3.55 9.32"], "others": ["Al 9.55 2.85 9.84", "Al 5.27 8.42 9.83", "Al 3.13 6.02 9.64", "Al -0.67 10.72 9.54", "Al -0.08 7.28 9.33", "Al 3.41 10.48 9.28", "Al 0.91 2.64 9.27", "Al -4.57 8.77 9.09", "O 4.05 7.41 8.95", "O 9.42 1.29 8.85", "O 5.02 9.92 8.80", "O 1.60 6.71 8.76", "O -0.36 8.99 8.75", "O -2.17 10.80 8.66", "O 6.53 7.91 8.65", "O -2.06 3.57 8.62", "O -4.79 10.42 8.60", "O -0.39 1.61 8.60", "O 2.47 2.07 8.59", "O -3.05 8.14 8.57", "O -1.32 6.30 8.56", "O 0.62 4.24 8.55", "O 3.21 4.69 8.55", "O 2.26 9.43 8.54", "O 6.86 0.49 8.52", "Al -0.95 4.72 7.85", "Al 12.55 0.04 7.83", "Al 2.69 7.89 7.76", "Al -1.90 9.30 7.72", "Al 7.92 1.65 7.72", "Al 3.48 3.19 7.67", "Al 2.71 0.54 7.60", "Al 10.84 2.14 7.42", "Al 1.72 5.18 7.41", "Al 0.90 9.90 7.39", "Al -2.67 6.82 7.32", "Al 5.55 8.16 7.14", "O 3.91 1.72 6.54", "O 9.15 2.52 6.53", "O 11.15 0.49 6.53", "O 2.92 6.39 6.51", "O -2.29 5.19 6.50", "O 3.86 8.72 6.49", "O 1.30 8.29 6.49", "O 1.10 0.97 6.46", "O 8.37 0.15 6.45", "O 0.21 5.67 6.45", "O -3.17 9.87 6.44", "O -1.50 7.94 6.44", "O -0.67 10.27 6.44", "O 6.56 9.47 6.44", "O -0.66 3.26 6.42", "O -4.19 7.27 6.41", "O 4.66 4.07 6.41", "O 2.18 3.63 6.40", "O 6.67 2.05 6.37", "O 7.53 4.72 6.35", "O 5.72 6.64 6.34", "Al 6.28 3.69 5.72", "Al 5.34 0.97 5.66", "Al 9.06 4.17 5.66", "Al 3.62 10.37 5.64", "Al 4.39 5.75 5.63", "Al 0.85 2.58 5.63", "Al 0.01 7.28 5.61", "Al -4.45 8.86 5.60", "Al 7.27 6.27 5.39", "Al 0.03 0.01 5.20", "Al -0.88 4.69 5.19", "Al 2.68 7.79 5.17", "Al -1.78 9.35 5.15", "Al 8.11 1.49 5.15", "Al 3.51 3.12 5.15"]}, "run_times": ["r²SCAN+rVV10 relaxation of the starting surface in our DFT code, with other functionals' single points (140 atoms): 652 s on 16 vCPUs (AMD EPYC).", "r²SCAN+rVV10 relaxations of a gas in our DFT code, with other functionals' single points, 5 runs (2 to 4 atoms): 55 to 800 s each on 8 vCPUs (AMD EPYC).", "relaxations with the treatment undone, on the learned potential PET-MAD-S (1.6): 170 s on 16 vCPUs (AMD EPYC 9755).", "HSE06 single points in our DFT code, from r²SCAN+rVV10's states (140 atoms): 32 s on one H200.", "basin hopping on the learned potentials PET-MAD-XS and PET-MAD-S (1.6), 5 runs (144 atoms): 2,113 to 4,634 s each on 16 vCPUs (AMD EPYC, Intel Xeon).", "random changes to structures, with no calculation: 10 s on 4 vCPUs (Intel Xeon).", "relaxations with a learned potential, and not DFT, 5 runs (144 atoms): 2 to 37 s each on one shared H100.", "r²SCAN+rVV10 relaxations of a coverage's candidates in our DFT code, with other functionals' single points, 3 runs (144 atoms): 826 to 2,466 s each on 16 vCPUs (AMD EPYC, AMD EPYC 9755, Intel Xeon Platinum 8259CL).", "r²SCAN+rVV10 relaxations of the surfaces that products leave behind, in our DFT code, with other functionals' single points (140 atoms): 772 s on 16 vCPUs (AMD EPYC 9755).", "HSE06 single points in our DFT code, from r²SCAN+rVV10's states (144 atoms): 62 s on one H100."]}